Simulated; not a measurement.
{"formula": "Cu3Mo2O9", "space_group": "P-1", "property": "vacancy", "of": {"defect": "Cu vacancy", "charge": 0}, "method": {"name": "r²SCAN supercell, relaxed in a fixed cell", "program": "dft", "known_error": "In 25 pure metals the vacancy's energy was 0.3 eV from the measured one on average and up to 1.1 eV off, and five vacancies other than O's in compounds with a gap were 0.2 to 1.1 eV too low; no alloy or metallic compound was checked, and of magnetic compounds only two oxides, whose O vacancies were 0.3 and 0.9 eV too high."}, "notes": ["Only the neutral defect was calculated, though in a crystal with a gap a charged one may cost less.", "An element's sites are numbered in the order in which the structure lists them.", "The remaining notes are on the crystal's structure and ground state.", "r²SCAN can choose the wrong magnetic order, or give one to a crystal that really has none."], "caution": "The crystal's structure or ground state is in some doubt; see the notes after the results.", "structure": {"cell": {"a": 7.274, "b": 7.779, "c": 8.066, "alpha": 66.25, "beta": 89.92, "gamma": 66.55}, "sites": [["Cu", "2i", 0.0692, 0.1536, 0.4751], ["Cu", "2i", 0.1311, 0.7847, 0.9085], ["Cu", "2i", 0.2895, 0.905, 0.2689], ["Mo", "2i", 0.2042, 0.285, 0.8125], ["Mo", "2i", 0.4381, 0.3292, 0.2921], ["O", "2i", 0.0288, 0.0185, 0.3346], ["O", "2i", 0.1224, 0.5398, 0.7856], ["O", "2i", 0.0925, 0.2896, 0.6177], ["O", "2i", 0.1371, 0.127, 0.0226], ["O", "2i", 0.2565, 0.5941, 0.1626], ["O", "2i", 0.3073, 0.1704, 0.3592], ["O", "2i", 0.3885, 0.7598, 0.8407], ["O", "2i", 0.4232, 0.6969, 0.5133], ["O", "2i", 0.4686, 0.1777, 0.8273]], "relaxed_in": "r²SCAN", "starting_structure": "a calculated one from the Materials Project"}, "values": {"formation_energy_with_its_atom_put_in_its_element_eV": null, "element_as": null, "change_of_net_moment_muB": null}, "ground_state": {"method": "r²SCAN", "program": "dft", "energy_above_hull_meV_per_atom": 2, "magnetic_order": "antiferromagnetic"}, "notes_on_the_results": {"notes": ["Its energy isn't settled. It changes the moments of atoms over 5.1 Å away by up to 0.6 μB, so the supercell has left the crystal's magnetic state. In a supercell of 112 atoms that repeats every 10.9 Å, the calculation gave 3.01 eV for the vacancy on Cu2, against fcc Cu (space group Fm-3m). The cell's net moment changed by 1.00 μB. A lone vacancy's energy in this crystal may be very different, so nothing here counts as a value. A learned potential (PET-OMat) gave DFT its first guess. 12 further starting structures for DFT had a new bond between two of the vacancy's anions. Those gave no clearly lower form.", "The remaining notes are on the crystal's structure and ground state.", "Without a U, the gap in r²SCAN of a compound with moments on an open d shell can be several times too narrow."]}, "run_times": {"this_property": ["The learned potential PET-OMat, relaxations of a supercell with a vacancy (111 atoms, 3 defect positions): 6.0 min on 16 vCPUs (AMD EPYC).", "r²SCAN relaxation in a fixed cell, 19 runs (4 k-points, spin-polarised): from 1.7 min (112 atoms, 7 steps) to 5.6 min (111 atoms, 14 steps) on 16 vCPUs (AMD EPYC), summing to 65 min.", "r²SCAN single point, 7 runs (spin-polarised): from 17 s (56 atoms, 8 k-points) to 3.0 min (111 atoms, 12 k-points) on 16 vCPUs (AMD EPYC), summing to 13 min.", "Together these used 23 vCPU-hours.", "Its runs, timed or not, include those on the perfect crystal, but not any shared ones behind its element's energy."]}}